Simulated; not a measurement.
{"formula": "BaBeUS4", "space_group": "P2_1/m", "property": "orbital make-up of the electronic states", "method": {"name": "r²SCAN, with Löwdin's projections of the states", "program": "our DFT code", "known_error": "In our tests on 61 crystals, our DFT code and VASP agreed within 0.05 eV on a centre and 1 point on a share nine times in ten, but another choice of orbitals often changes a share by 10 to 60% of itself, and typically moves a centre by 0.1 eV, or by 0.3 for an early metal's d and 0.7 for a metal's p."}, "notes": ["Our DFT code projects the states on free atoms' orbitals, made orthogonal by Löwdin's method, and our own script averages over energy, so counts and shares are approximate.", "A shell's centre is the mean energy of the middle 80% of its filled states, over all its element's atoms, and its marks are the means around their 10% and 90% points. Its count includes its share of the bonds, so a formally empty shell has one too.", "Energies are from the valence-band top, and states are counted down to −12 eV, or −17 for Ba 5p, U 6d and S 3p. A shell may have gaps between its marks, so its centre is a mean and needn't be a level. Weight in a distant band can pull a mark far out, and the centre too.", "In reality the 5f states of U are much changed by spin–orbit coupling and by correlation, which are left out, so their figures are only a rough guide.", "The shares of the highest filled and the lowest empty state are means over any states that are degenerate with them. Those within 0.3 eV can differ, since a flatter band nearby can outweigh that state.", "The rest of the states lies in shells that aren't named, such as most elements' outer s, or in no orbital, as between the atoms. Most metals' empty p shells aren't projected on, so their neighbours' counts and shares take in part of that weight.", "The empty d shell of Ba is projected on for the shares, and not for the counts.", "The d shells of Ba and U are wide enough to take in part of the neighbours' states, so their weight in the filled states can be too high.", "These states are calculated without spin–orbit coupling, which would split Ba 5p.", "The remaining notes are on the crystal's structure and ground state.", "A partly filled 5f shell has several states in r²SCAN, and a calculation can end in one that is up to 0.1 eV per atom above the lowest, with another gap and another ranking of the magnetic orders.", "The ground state's moments on uranium are the spins alone, without the orbital moments that spin–orbit coupling brings. The real moments on uranium, and their order, may be quite different, or they may vanish.", "r²SCAN puts the filled 5f levels of uranium too high and the empty ones too low, so the real gap may be much wider than r²SCAN's.", "With spin–orbit coupling a gap in r²SCAN is usually too narrow, so it needn't be nearer the real one than the gap without.", "r²SCAN can choose the wrong magnetic order, or give one to a crystal that really has none."], "caution": "The crystal's structure or ground state is in some doubt; see the notes after the results.", "structure": {"cell": {"a": 6.223, "b": 6.452, "c": 8.459, "beta": 108.76}, "sites": [["Ba", "2e", 0.238, 0.25, 0.4345], ["Be", "2e", 0.7177, 0.25, 0.8209], ["U", "2e", 0.2659, 0.25, 0.9446], ["S", "2e", 0.9086, 0.25, 0.6549], ["S", "2e", 0.9238, 0.25, 0.071], ["S", "4f", 0.4938, 0.5016, 0.7812]], "relaxed_in": "r²SCAN", "starting_structure": "a calculated one from the Alexandria database"}, "values": {"filled_shells": {"Ba 5p": {"electrons_per_atom": 6.0, "centre_eV": -12.95, "lower_mark_eV": -13.6, "upper_mark_eV": -11.9}, "U 6d": {"electrons_per_atom": 2.2, "centre_eV": null, "lower_mark_eV": null, "upper_mark_eV": -2.0}, "U 5f": {"electrons_per_atom": 2.9, "centre_eV": -0.74, "lower_mark_eV": -2.6, "upper_mark_eV": -0.1}, "S 3p": {"electrons_per_atom": 4.7, "centre_eV": -2.69, "lower_mark_eV": -4.5, "upper_mark_eV": -1.3}}, "shares_within_0.3_eV_of_the_valence_band_top_percent": {"U 5f": 86, "S 3p": 11, "Ba 5d": 1, "U 6d": 1, "the rest": 2}, "shares_within_0.3_eV_of_the_conduction_band_bottom_percent": {"U 5f": 85, "S 3p": 8, "U 6d": 3, "Ba 5d": 2, "the rest": 3}, "shares_of_the_highest_filled_state_percent": {"U 5f": 63, "S 3p": 33, "Ba 5d": 1, "the rest": 4}, "shares_of_the_lowest_empty_state_percent": {"U 5f": 87, "S 3p": 5, "U 6d": 3, "Ba 5d": 3, "the rest": 3}, "other_spins_edge_below_the_valence_band_top_eV": 0.31, "other_spins_edge_above_the_conduction_band_bottom_eV": 0.76, "top_and_bottom_have_opposite_spins": false}, "ground_state": {"method": "r²SCAN", "program": "our DFT code", "energy_above_hull_meV_per_atom": 33, "magnetic_order": "ferromagnetic", "kind_of_order_is_decided_in_this_method": false}, "notes_on_the_results": {"notes": ["Part of U 6d lies far down, among the s bands, which pull its lower mark down to −12.6 eV, and can pull its centre too, which comes out at −4.76 eV, so neither is given as a value.", "The highest energy at which Ba 5p holds most of the states is −12.82 eV, with no empty range between that and the next filled states.", "The remaining notes are on the crystal's structure and ground state.", "The magnetic order is undecided, since the lowest states are too close to rank with confidence."]}, "run_times": {"this_property": ["Our DFT code, r²SCAN single point with density of states, 2 runs (14 atoms, 100 k-points, 630-point k-mesh for the density of states, spin-polarised): 51 s to 2.4 min each on 16 vCPUs.", "Of these, the runs added for the analysis of the shells (methods run: r²SCAN) used 14 vCPU-minutes.", "Of these, the runs added for the analysis of the band edges (methods run: r²SCAN) used 38 vCPU-minutes.", "A calculation may also rest on runs that weren't added for it."]}}